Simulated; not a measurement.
{"formula": "PdPt", "space_group": "Pmmn", "property": "electric field gradients and quadrupole couplings", "method": {"name": "r²SCAN", "program": "our DFT code", "known_error": "These runs use our DFT code's usual PAW data, as the ground state did."}, "notes": ["The gradients are for atoms at rest. Vzz is the tensor's principal value of largest size. A coupling is the size of eQVzz/h, for the isotope's tabulated quadrupole moment Q (Stone, IAEA, INDC(NDS)-0833, 2021).", "Spin–orbit coupling is left out, which can move the gradients at and beside Pt. In our tests it moved some heavy elements' by next to nothing, and Bi's in Bi₂Se₃ by over half.", "We haven't compared a gradient at Pt with measurement, so the known error doesn't cover it.", "The gradients are those of the magnetic state, whose order, uneven filling of the orbitals or slight distortion can give a site a gradient or an asymmetry that the structure's symmetry forbids. Where it makes a site's atoms differ, the largest is given. An NQR line leaves out the hyperfine field of that order, which would split it."], "caution": "Some of these results are doubtful; see the notes after them.", "structure": {"origin_choice": 2, "cell": {"a": 2.773, "b": 3.933, "c": 5.548}, "sites": [["Pd", "2a", 0.25, 0.25, 0.1251], ["Pt", "2a", 0.25, 0.25, 0.6237]], "relaxed_in": "r²SCAN", "starting_structure": "a calculated one from the Alexandria database"}, "values": {"sites": {"Pd": {"Vzz_1e21_V_per_m2": 0.54, "asymmetry": 0.04, "isotope": "105Pd", "quadrupole_coupling_size_MHz": 8.62, "highest_NQR_line_MHz": 2.58}, "Pt": {"Vzz_1e21_V_per_m2": 1.09, "asymmetry": 0.06, "Vzz_axis": "along b"}}}, "ground_state": {"method": "r²SCAN", "program": "our DFT code", "energy_above_hull_meV_per_atom": 15, "magnetic_order": "ferromagnetic"}, "notes_on_the_results": {"notes": ["By Löwdin's projections in our DFT code, Pt's d orbitals hold 8.94 electrons, and dxy + dx²−y² − (dxz + dyz)/2 − dz² is +0.01, with z along the axis of Vzz. These counts move charge from anions to cations, so they compare only between sites with like neighbours, and to about 0.03 electron. A positive imbalance makes Vzz more positive, but uneven p orbitals, which aren't counted, often outweigh it.", "The gradient at Pd and Pt is what is left of large parts that cancel. In our repeats of gradients over 0.3 × 10²¹ V/m² that passed our other checks, our DFT code's and VASP's sizes differed by over a quarter at 3 of 36 sites of Pd.", "At Pd, a coarser mesh of k-points may change the gradient by up to a quarter, or by 0.04 × 10²¹ V/m² where it is small.", "The remaining notes are on the crystal's structure and ground state.", "The crystal lies 15 meV per atom above another structure of this formula, one from the Materials Project in space group R-3m.", "DFT often gives a metal weak moments that the real one lacks, so this one's may not be real.", "The moments vanish in a run with spin–orbit coupling, so the magnetic order that is given may exist only without it."]}, "run_times": {"this_property": ["Our DFT code, r²SCAN single point with electric field gradients (4 atoms, 15,680 k-points, spin-polarised): 2.1 min on 16 vCPUs (Intel Xeon).", "Our DFT code, r²SCAN single point with electric field gradients on a coarser k-mesh as a check (4 atoms, 6,300 k-points, spin-polarised): 31 s on 16 vCPUs (Intel Xeon).", "Our DFT code, r²SCAN single point (4 atoms, 3,510 k-points, spin-polarised): 54 s on 16 vCPUs (Intel Xeon).", "Together these used 57 vCPU-minutes."]}}